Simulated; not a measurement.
{"formula": "CaLaPtGe2", "space_group": "C2/m", "property": "Bader charges", "method": {"name": "r²SCAN, with Bader's analysis of the density", "program": "our DFT code", "known_error": "In our tests on over 100 crystals, our DFT code's and VASP's mean charges of an element differed by 0.01 e in the median, and by about 0.3 e at most, in perchlorates, where our DFT code's match a calculation with all the electrons."}, "notes": ["Sites are numbered by element in the order of the structure's list, and are given only where an element's atoms differ by 0.05 e or more.", "A Bader charge is not an oxidation state: in a salt it's usually smaller, and in an alloy it also counts how the atoms share the space.", "Our own script averages the atoms' charges, and gives any maximum of the density on a bond between two like atoms of a non-metal or metalloid to those atoms.", "Electrons between the atoms, as in an electride, count as an atom's unless the density has a maximum there.", "The values leave out spin–orbit coupling."], "caution": "The crystal's structure or ground state is in some doubt; see the notes after the results.", "values": {"mean_charges_e": {"Ca": 1.38, "La": 1.61, "Pt": -1.37, "Ge": -0.81}, "charges_of_unlike_sites_e": {"Ge1": -0.49, "Ge2": -1.13}, "mean_basin_volumes_Å3": {"Ca": 14.8, "La": 22.4, "Pt": 27.7, "Ge": 26.8}}, "structure": {"cell": {"a": 11.084, "b": 4.356, "c": 11.511, "beta": 121.44}, "sites": [["Ca", "4i", 0.1958, 0, 0.1017], ["La", "4i", 0.0548, 0, 0.3469], ["Pt", "4i", 0.25, 0, 0.6874], ["Ge", "4i", 0.3712, 0, 0.4159], ["Ge", "4i", 0.4964, 0, 0.1105]], "relaxed_in": "r²SCAN", "starting_structure": "a calculated one from the Open Quantum Materials Database"}, "ground_state": {"method": "r²SCAN", "program": "our DFT code", "energy_above_hull_meV_per_atom": 0, "magnetic_order": "none"}, "notes_on_the_results": {"notes": ["The remaining notes are on the crystal's structure and ground state.", "The crystal's relaxation moved far from the starting structure."]}, "run_times": {"this_property": ["Our DFT code, r²SCAN single point with Bader charges (10 atoms, 450 k-points): 25 s on 16 vCPUs (AMD EPYC)."]}}